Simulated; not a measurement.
{"formula": "BaYFe4O7", "space_group": "C2", "property": "electronic permittivity and Born charges", "method": {"name": "HSE06 perturbation theory, with the ions held, on the structure from r²SCAN+U (U = 2.5 eV on Fe), in its magnetic order", "program": "dft", "known_error": "In our tests of HSE06 on 15 magnetic insulators, beside four in which it gave no value or didn't finish, the electronic permittivity was typically 6% from the measured one, and no crystal's mean error was much over 10%, except in two compounds of Eu, whose values were 20 and 51% too high."}, "notes": ["The indices and the reflectance, at normal incidence, hold well below the gap and above the vibrations, and the polarisability is by Clausius and Mossotti's relation. A single permittivity is a mean over directions, and the single index and the reflectance follow from the mean electronic permittivity. The principal indices are listed lowest first, and the birefringence is their spread.", "Tensors have x along a and y in the plane of a and b, and a Born tensor is that of the atom at its site's listed position, with a row for each direction of the field. An element's sites are numbered in the structure's order.", "The remaining notes are on the crystal's structure and ground state.", "In our tests on oxides, the gap in r²SCAN with a U missed measured ones by 0.5 eV on average, and was about as often too wide as too narrow.", "r²SCAN+U can choose the wrong magnetic order, or give one to a crystal that really has none.", "With a U, an order of the d orbitals can distort a crystal far more than it really does."], "caution": "Some of these results are doubtful; see the notes after them.", "values": {"electronic_permittivity": 5.12, "refractive_index": 2.26, "principal_refractive_indices": [2.07, 2.082, 2.597], "birefringence": 0.527, "reflectance_below_the_gap": 0.15, "electronic_polarisability_Å3_per_formula_unit": 24.7, "electronic_permittivity_tensor": [[5.48, 0, -1.2], [0, 4.29, 0], [-1.2, 0, 5.6]], "born_charges_e": [{"site": "Ba", "mean": 2.76, "tensor": [[2.66, 0, -0.36], [0, 2.91, 0], [0.08, 0, 2.73]]}, {"site": "Y", "mean": 4.68, "tensor": [[5.0, 0, -0.23], [0, 4.27, 0], [-0.8, 0, 4.77]]}, {"site": "Fe1", "mean": 2.51, "tensor": [[2.93, 1.68, 0.19], [-0.04, 2.51, -0.05], [-0.34, -2.14, 2.07]]}, {"site": "Fe2", "mean": 1.96, "tensor": [[1.87, -0.1, 0.89], [-0.11, 2.32, -0.08], [0.52, -0.06, 1.69]]}, {"site": "O1", "mean": -3.28, "tensor": [[-4.24, 0, 0.52], [0, -2.34, 0], [2.27, 0, -3.25]]}, {"site": "O2", "mean": -2.37, "tensor": [[-2.24, 0, -0.65], [0, -2.85, 0], [-0.26, 0, -2.03]]}, {"site": "O3", "mean": -1.31, "tensor": [[-0.64, 0, -1.01], [0, -3.14, 0], [-1.01, 0, -0.13]]}, {"site": "O4", "mean": -2.46, "tensor": [[-3.67, -0.67, -0.34], [-0.36, -2.16, -0.25], [0.74, 0.37, -1.55]]}, {"site": "O5", "mean": -2.24, "tensor": [[-1.4, 0.09, 0.13], [0.22, -2.08, -0.01], [-1.06, 0.48, -3.25]]}]}, "structure": {"cell": {"a": 8.54, "b": 9.407, "c": 6.028, "beta": 132.32}, "sites": [["Ba", "2a", 0, 0, 0], ["Y", "2b", 0, 0.2525, 0.5], ["Fe", "4c", 0.0235, 0.6464, 0.7466], ["Fe", "4c", 0.2449, 0.3888, 0.2599], ["O", "2a", 0, 0.5218, 0], ["O", "2b", 0, 0.0151, 0.5], ["O", "2b", 0, 0.4977, 0.5], ["O", "4c", 0.1965, 0.7781, 0.4074], ["O", "4c", 0.2011, 0.2292, 0.0033]], "relaxed_in": "r²SCAN+U (U = 2.5 eV on Fe)", "starting_structure": "a calculated one from the Materials Project"}, "ground_state": {"method": "r²SCAN+U", "program": "dft", "energy_above_hull_meV_per_atom": 48, "magnetic_order": "antiferromagnetic"}, "notes_on_the_results": {"notes": ["Where the gap without exact exchange is narrow or closed, as it is here, HSE06's electronic permittivity can be far off.", "The structure's stability wasn't tested in HSE06. In r²SCAN+U a vibration at Γ is imaginary, at 118i cm⁻¹.", "The remaining notes are on the crystal's structure and ground state.", "The crystal's relaxation began in space group I-4 with 13 atoms in the primitive cell, and didn't keep that symmetry.", "The lowest calculated mixture of competing phases rests on the fitted energy of Fe, with which that metal's compounds are usually off by 0.1 eV for each of its atoms, and seldom by over 0.3. Alloys and other metal-rich compounds of Fe are left out in r²SCAN+U, and one of them might lower the mixture."]}, "run_times": {"this_property": ["HSE06 single point (26 atoms, 30 k-points, spin-polarised): 27 min on 16 vCPUs (AMD EPYC).", "HSE06 DFPT permittivity and Born charges with their ground state (26 atoms, 30 k-points, further k-points of its own for the field's response, spin-polarised): 13 min on 32 vCPUs (AMD EPYC).", "Together these used 14 vCPU-hours."]}}